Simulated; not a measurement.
{"formula": "TiVRuSn", "space_group": "F-43m", "property": "orbital make-up of the electronic states", "method": {"name": "r²SCAN, with Löwdin's projections of the states", "program": "our DFT code", "known_error": "In our tests on 61 crystals, our DFT code and VASP agreed within 0.05 eV on a centre and 1 point on a share nine times in ten, but another choice of orbitals often changes a share by 10 to 60% of itself, and typically moves a centre by 0.1 eV, or by 0.3 for an early metal's d and 0.7 for a metal's p."}, "notes": ["Our DFT code projects the states on free atoms' orbitals, made orthogonal by Löwdin's method, and our own script averages over energy, so counts and shares are approximate.", "A shell's centre is the mean energy of the middle 80% of its filled states, over all its element's atoms, and its marks are the means around their 10% and 90% points. Its count includes its share of the bonds, so a formally empty shell has one too.", "Energies are from the Fermi level, and states are counted down to −12 eV, or −17 for Ti 3d, V 3d, Sn 5s and Sn 5p. A shell may have gaps between its marks, so its centre is a mean and needn't be a level. Weight in a distant band can pull a mark far out, and the centre too.", "Densities of states are of both spins, and are converged to about 5%, except beside narrow peaks and in dips. Those at the Fermi level are averaged over about 0.1 eV, so beside a steep edge they take in its tail.", "The rest of the states lies in shells that aren't named, such as most elements' outer s, or in no orbital, as between the atoms. Most metals' empty p shells aren't projected on, so their neighbours' counts and shares take in part of that weight.", "These states are calculated without spin–orbit coupling, which would split Sn 5p.", "The remaining notes are on the crystal's structure and ground state.", "r²SCAN can give a metal moments that are too large, or that the real one lacks, and can choose the wrong order."], "values": {"filled_shells": {"Ti 3d": {"electrons_per_atom": 2.9, "centre_eV": -2.42, "lower_mark_eV": -4.7, "upper_mark_eV": -1.2}, "V 3d": {"electrons_per_atom": 4.0, "centre_eV": -2.1, "lower_mark_eV": -4.3, "upper_mark_eV": -1.0}, "Ru 4d": {"electrons_per_atom": 7.5, "centre_eV": -2.82, "lower_mark_eV": -4.7, "upper_mark_eV": -1.5}, "Sn 5s": {"electrons_per_atom": 1.3, "centre_eV": -9.09, "lower_mark_eV": -10.0, "upper_mark_eV": -5.7}, "Sn 5p": {"electrons_per_atom": 3.1, "centre_eV": -4.13, "lower_mark_eV": -5.8, "upper_mark_eV": -1.7}}, "states_at_the_fermi_level_per_eV_per_atom": 0.037, "mean_states_per_eV_per_atom_in_ranges_from_the_fermi_level": {"−1.5 to 0 eV": 0.48, "−0.3 to 0 eV": 0.022, "0 to 0.3 eV": 0.28, "0 to 1.5 eV": 1.19}, "shares_at_the_fermi_level_percent": {"Ti 3d": 52, "V 3d": 31, "Ru 4d": 5, "Sn 5p": 3, "Sn 5s": 1, "the rest": 7}, "states_at_the_fermi_level_per_eV_per_atom_of_its_element": {"Ti 3d": 0.077, "V 3d": 0.045, "Ru 4d": 0.008, "Sn 5s": 0.002, "Sn 5p": 0.005}}, "structure": {"cell": {"a": 6.338}, "sites": [["Ti", "4a", 0, 0, 0], ["V", "4c", 0.25, 0.25, 0.25], ["Ru", "4d", 0.75, 0.75, 0.75], ["Sn", "4b", 0.5, 0.5, 0.5]], "relaxed_in": "r²SCAN", "starting_structure": "a calculated one from the Alexandria database"}, "ground_state": {"method": "r²SCAN", "program": "our DFT code", "energy_above_hull_meV_per_atom": 0, "magnetic_order": "ferromagnetic"}, "notes_on_the_results": {"notes": ["Within 1.5 eV of the Fermi level the density of states, per eV and atom and averaged over about 0.1 eV, is highest (2.18) at +0.95 eV. Within 1.5 eV of the Fermi level it is lowest (0.022) at −0.10 eV.", "The remaining notes are on the crystal's structure and ground state.", "Spin–orbit coupling takes the ground state's density of states at the Fermi level from 0.04 to 0.07 per eV per atom."]}, "run_times": {"this_property": ["Our DFT code, r²SCAN single point with density of states (4 atoms, 10×10×10 k-mesh, 18×18×18 k-mesh for the density of states, spin-polarised): 55 s on 4 vCPUs (Intel Xeon)."]}}